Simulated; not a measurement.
{"formula": "ScTi3Co2", "space_group": "Pmc2_1", "property": "magnetic ground state among collinear orders", "method": {"name": "r²SCAN", "program": "dft", "known_error": "On metals of V to Ni other than oxides and halides in our tests, it told rightly whether a magnet has a net moment or is an antiferromagnet in 82 of 96, made strong magnets' net moments 14% too large on average, and gave moments to 13 of 22 that have no magnetic order. Its competing phases and elements may have used any of our builds. Put on one zero, their energies agreed within 0.13 meV per atom in nine of ten, but about one magnetic run in fifty ended in another state."}, "notes": ["The moments are spins alone, and a site's is that within a sphere whose radius is about 0.4 of its atom's shortest bond.", "A label such as Ti1 counts that element's sites, in the structure's order.", "r²SCAN puts the magnetic metals Cr, Fe and Co too low in energy beside many of their compounds, so one that has been made can seem unstable, most of all where that element is among its competing phases.", "Plain r²SCAN's moments in the antiferromagnetic metals that we tested were about right where the measured ones are large, but 1 to 2 μB too high where those are about 2 μB or less. Plain r²SCAN also gives moments, small or large, to many metals that have no magnetic order."], "caution": "Some of these results are doubtful; see the notes after them.", "values": {"magnetic_order": "antiferromagnetic", "kind_of_order_is_decided_in_this_method": true, "net_moment_μB_per_formula_unit": 0.0, "site_moments_μB": {"Ti1": [0.05, -0.05], "Ti2": [0.03, -0.03], "Ti3": [0.05, -0.05], "Co1": [0.79, -0.79], "Co2": [0.73, -0.73]}, "list_of_orders": [{"order": "the ground state's order (spins opposed in all of the Co2–Co2 pairs at 4.01 Å, all of the Co1–Co1 pairs at 4.05 Å and all of the Co1–Co2 pairs at 4.30 Å)", "energy_meV_per_magnetic_atom": -1.8}, {"order": "spins opposed in none of the Co2–Co2 pairs at 4.01 Å, none of the Co1–Co1 pairs at 4.05 Å and all of the Co1–Co2 pairs at 4.30 Å", "energy_meV_per_magnetic_atom": 0}, {"order": "spins opposed in none of the Co2–Co2 pairs at 4.01 Å, all of the Co1–Co1 pairs at 4.05 Å and none of the Co1–Co2 pairs at 4.30 Å", "energy_meV_per_magnetic_atom": 0.5}]}, "structure": {"cell": {"a": 3.052, "b": 8.147, "c": 7.587}, "sites": [["Sc", "2a", 0, 0.0903, 0], ["Ti", "2a", 0, 0.295, 0.3663], ["Ti", "2b", 0.5, 0.202, 0.6651], ["Ti", "2b", 0.5, 0.4491, 0.0414], ["Co", "2a", 0, 0.4117, 0.7597], ["Co", "2b", 0.5, 0.0815, 0.2833]], "relaxed_in": "r²SCAN", "starting_structure": "a calculated one from the Alexandria database"}, "ground_state": {"method": "r²SCAN", "program": "dft", "energy_above_hull_meV_per_atom": 140}, "notes_on_the_results": {"notes": ["By their coarse meshes of k-points, the list's energies can be several meV off.", "Spins are parallel out to 3.05 Å, and opposed in all of the Co2–Co2 pairs at 4.02 Å and in all of the Co1–Co1 pairs at 4.06 Å. The spins form alternating (101) layers, 1.4 Å apart.", "This is the lowest state found from 16 collinear starts. The list's distances and energies, per Co, are from rougher runs with fewer k-points, on the structure relaxed from parallel spins. With the two compared states relaxed and with the full k-points, this state lies 2.4 meV per Co below the state that parallel spins led to. Some spins of a parallel start turned over by themselves, so there is no relaxed parallel state to compare with. The list leaves out further states, from +2.9 up."]}}